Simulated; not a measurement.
{"formula": "BiMg2MnO6", "space_group": "R3", "property": "effective masses", "method": {"name": "r²SCAN+U without spin–orbit coupling or phonons, as the bare bands' conductivity masses, averaged over each edge's carriers at 300 K", "program": "The DFT code and BoltzTraP2 26.3.1", "known_error": "Our tests don't cover masses that fail their checks, or that are from a gap under 0.1 eV."}, "notes": ["Carrier masses, by BoltzTraP2 on the DFT code's bands in r²SCAN+U without spin–orbit coupling, whose gap is 0.09 eV. They are averaged over the carriers in all of a band edge's valleys at 300 K, with one relaxation time. Below, k is in the reciprocal axes of the conventional cell. The figures in these notes are only a guide, and aren't given as values.", "These masses can depend strongly on the U, and with the same U two codes differed by a quarter in one of our tests. Real carriers in such a crystal may hop as small polarons, which are left out.", "The remaining notes are on the crystal's structure and ground state.", "In our tests on oxides, the gap in r²SCAN with a U missed measured ones by 0.5 eV on average, and was about as often too wide as too narrow.", "r²SCAN+U can choose the wrong magnetic order, or give one to a crystal that really has none."], "caution": "Some of these results are doubtful; see the notes after them.", "structure": {"cell": {"a": 5.222, "c": 14.027}, "sites": [["Bi", "3a", 0, 0, 0], ["Mg", "3a", 0, 0, 0.21], ["Mg", "3a", 0, 0, 0.7215], ["Mn", "3a", 0, 0, 0.515], ["O", "9b", -0.0018, 0.6427, 0.7835], ["O", "9b", 0.0681, 0.3748, 0.2736]], "relaxed_in": "r²SCAN+U (U = 1.7 eV on Mn)", "starting_structure": "a calculated one from the Alexandria database"}, "values": {"electron_mass_mₑ": null, "hole_mass_mₑ": null}, "ground_state": {"method": "r²SCAN+U", "program": "dft", "energy_above_hull_meV_per_atom": 110, "magnetic_order": "ferromagnetic"}, "notes_on_the_results": {"notes": ["Electrons, whose edge lies at Γ: 1.98 mₑ in the ab plane and 1.47 along c, with a harmonic mean of 1.77. Their density-of-states mass, that of one band with both spins which would hold as many carriers as all their valleys do, is 1.73 mₑ. At the edge's own wavevector, the next band of its spin lies 1.89 eV higher. Among the states within 0.1 eV of the edge, that vertical distance falls to about 1.51 eV. The other spin's edge lies about 2.29 eV higher.", "Holes, whose edge lies at the zone-boundary point k = (0, 0, 1.5): 2.89 mₑ in the ab plane and 3.99 along c, with a harmonic mean of 3.18. Their density-of-states mass, that of one band with both spins which would hold as many carriers as all their valleys do, is 2.60 mₑ. At the edge's own wavevector, the next band of its spin lies 1.75 eV lower. Among the states within 0.1 eV of the edge, that vertical distance falls to about 1.57 eV. The other spin's edge lies about 1.19 eV lower.", "With a gap under 0.1 eV the masses are unsure, since a slight error in the levels could close it, or change a light mass greatly."]}, "run_times": {"this_property": ["r²SCAN+U single point with band energies, 5 runs (10 atoms, 1,024 k-points, spin-polarised): from 22 s (bands at 78 k-points) to 44 s (bands at 320 k-points) on 16 vCPUs (AMD EPYC), summing to 2.8 min.", "BoltzTraP2, band interpolation and Boltzmann transport (10 atoms, 2 bands, 610 irreducible k-points): 11 s on 4 vCPUs (AMD EPYC).", "Together these used 45 vCPU-minutes."]}}